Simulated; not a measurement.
{"formula": "LaSc4Zn5", "space_group": "P4/mmm", "property": "electric field gradients and quadrupole couplings", "method": {"name": "r²SCAN", "program": "dft", "known_error": "In our tests on 74 crystals, 83 quadrupole couplings of various elements lay typically 10% from the measured ones, and within 25% four times in five, though small ones can be far off."}, "notes": ["The gradients are for atoms at rest. Vzz is the tensor's principal value of largest size. A coupling is the size of eQVzz/h, for the isotope's tabulated quadrupole moment Q (Stone, IAEA, INDC(NDS)-0833, 2021). A site's number counts its element's sites in the structure's order."], "caution": "Some of these results are doubtful; see the notes after them.", "values": {"sites": {"La": {"Vzz_1e21_V_per_m2": -18.7, "asymmetry": 0.0, "isotope": "139La", "quadrupole_coupling_size_MHz": 93.2, "highest_NQR_line_MHz": 20.0}, "Sc1": {"Vzz_1e21_V_per_m2": 0.76, "asymmetry": 0.0, "Vzz_axis": "along c", "isotope": "45Sc", "quadrupole_coupling_size_MHz": 4.02, "highest_NQR_line_MHz": 0.862}, "Sc2": {"Vzz_1e21_V_per_m2": -0.11, "asymmetry": 0.0, "Vzz_axis": "along c", "isotope": "45Sc", "quadrupole_coupling_size_MHz": 0.582, "highest_NQR_line_MHz": 0.125}, "Zn1": {"Vzz_1e21_V_per_m2": -0.1, "asymmetry": 0.0, "isotope": "67Zn", "quadrupole_coupling_size_MHz": 0.302, "highest_NQR_line_MHz": 0.091}, "Zn2": {"Vzz_1e21_V_per_m2": -1.16, "asymmetry": 0.0, "isotope": "67Zn", "quadrupole_coupling_size_MHz": 3.43, "highest_NQR_line_MHz": 1.03}, "Zn3": {"Vzz_1e21_V_per_m2": 0.15, "asymmetry": 0.0, "isotope": "67Zn", "quadrupole_coupling_size_MHz": 0.428, "highest_NQR_line_MHz": 0.129}}}, "structure": {"cell": {"a": 3.374, "c": 17.436}, "sites": [["La", "1a", 0, 0, 0], ["Sc", "2g", 0, 0, 0.2167], ["Sc", "2g", 0, 0, 0.4054], ["Zn", "1d", 0.5, 0.5, 0.5], ["Zn", "2h", 0.5, 0.5, 0.1277], ["Zn", "2h", 0.5, 0.5, 0.3103]], "relaxed_in": "r²SCAN", "starting_structure": "a calculated one from the Alexandria database"}, "ground_state": {"method": "r²SCAN", "program": "dft", "energy_above_hull_meV_per_atom": 19, "magnetic_order": "none"}, "notes_on_the_results": {"notes": ["At Sc2, a coarser mesh of k-points changes the gradient by 6%.", "At La, Zn1, Zn2 and Zn3, a coarser mesh of k-points may change the gradient by up to a quarter, or by 0.04 × 10²¹ V/m² where it is small."]}, "run_times": {"this_property": ["r²SCAN single point with electric field gradients, 2 runs (10 atoms): 12 s (1,014 k-points) and 18 s (1,944 k-points) on 16 vCPUs (AMD EPYC)."]}}